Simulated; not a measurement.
{"film": "amorphous In–Ga–Zn oxide (In:Ga:Zn = 2:3:1)", "defect": "an added O₂ molecule", "series": "O₂ molecules in amorphous In–Ga–Zn oxide (In:Ga:Zn = 2:3:1), from site to site", "method": "Plane-wave PAW DFT in our DFT code, at the one k-point (¼, ¼, ¼) and at the film's own fixed lattice. r²SCAN found the structures, with the middle of a smooth cutoff at 330 eV in the searches and then at 540 eV. HSE06, DD-PBE0 and HISS are single points at those structures, at 510 eV. DD-PBE0 has 1/ε∞ = 0.282 of exact exchange, by the film's calculated ε∞, and HISS is a double range-separated hybrid. An even number of electrons was relaxed without spin, and then tested for a lower magnetic state in r²SCAN, but not in the hybrids. \"HSE06, relaxed\" is no single point, but has each structure converged again in HSE06. At each charge DFT relaxed starting structures about the site. Where a first round of those gave a form of the wanted sort, with an even number of electrons, a learned potential proposed more. The lowest form of that sort was taken, which needn't be the lowest in the cell. Where hops were searched, it then settled, step by step, into any lower minimum that it reaches with its charge kept, either over less than 0.2 eV or, if that minimum is no hop away, by a way no higher than its lowest hop. The film wasn't annealed about it. The two added O stay bonded: as a molecule at 0, a superoxide at −1 and a peroxide at −2. Unlike other even forms, the molecule was relaxed with spin, as a triplet, and has to keep at least 1.4 of its spin of 2 on its own atoms. Two separate added O may lie lower, and so may the charge −4, as two oxide ions. The first starts lay within about 3.5 Å of the chosen O, and were followed wherever they relaxed to. No dispersion correction was added, which would lower a molecule's energy in the film. Its turning and rattling are treated as harmonic vibrations, which is crude in a wide void. A formation energy has the Fermi level at the same method's conduction edge, counts O from ½O₂ at rest, and has Kumagai and Oba's correction for a charge's images. A level (q/q′) is the Fermi level at which those charges' lowest forms tie. Unless they say otherwise, levels are counted from the same method's conduction edge in the perfect cell, with its atoms at rest, so a positive one is in the band. The valence edge is that cell's highest filled level, and a level under it means that the holes would rather be in the band. Two charges' forms may lie at different places, and what is calculated from both then includes the energy of that move. The edges are from a 2×2×2 mesh through Γ. Electrons that spread over more than a quarter of the atoms are the band's, and give no value. Atoms' charges and spins, lengths and harmonic wavenumbers are r²SCAN's, the last with all but the defect's own atoms held. A free energy adds the ideal gases, those atoms' modes and an O₂'s spin states, less the chosen O's three modes for each O of the film that those atoms include or replace, and no other change in the film's vibrations or edges. To see whether the glass itself had relaxed, each of r²SCAN's forms was undone and relaxed, which can miss a gain. A form one hop away wasn't, and may include one. It's the end of a hop that was recorded, and others may end lower. In, Ga and Zn count as bonded to O, F or N within 2.65, 2.35 and 2.5 Å, and to Cl within 0.35 more. Two anions are bonded within 2.1 Å, or 2.3 with Cl. A metal's count of O leaves out an added O₂. Its bond to O is broken or made if it passes that length by 0.15 Å on both sides. Coordinates are in Å from the middle of the defect's anions, or from the O that has most of a lone hole, as are a form's distances to the chosen site and to other forms. The film's change leaves out any atom that is added or taken out, with its bonds.", "film's_making": "The film is modelled by 8 cubic, periodic and stoichiometric cells of 174 atoms, with no surface and no hydrogen of their own. A learned potential cooled each from a melt, at 10 K/ps from 1,900 to 700 K, at no pressure. r²SCAN relaxed the cells to zero pressure, though a cube keeps a shear stress of about 1 GPa, and aged them: it put a vacancy (neutral, and +2) or a proton at each O, or a hydride beside each metal atom, relaxed, undid that and relaxed again, and kept any form that was over 0.04 eV lower with no O–O or metal–metal bond. A wider search can still find lower ones. A sputtered or ALD film isn't made so, and its structure may differ.", "known_errors": "At 30 sites of ten such defects in three compositions, r²SCAN's search was repeated with up to twice the starts and other random shakes. Of their 55 forms, 51 kept their energy within 0.05 eV. The other four differed by 0.3 to 0.5 eV (20 to 35% of r²SCAN's mean gap), two each way, so a search can miss a lower form. In cells four times as large, relaxed again in r²SCAN at the lower cutoff and with no new search, 55 formation energies moved by 0.13 eV, and 39 levels by 0.12 (root mean squares; both about 9% of that gap). Those of charged added O, of two holes and of two trapped electrons moved by up to 0.5. At the same structures, 16 r²SCAN levels differed in VASP by 0.04 eV, and 47 formation energies by 0.08 (root mean squares; 3 and 6% of that gap). From each method's conduction edge, 27 two-electron levels of added O, and of N, F or Cl in an O's place, lay on average 0.60 eV higher in r²SCAN than in the RPA with G₀W₀'s edge, and 0.42 higher in HSE06 (20 and 14% of G₀W₀'s gap). DD-PBE0's and HISS's differed from the RPA's by 2 and 4% of it (root mean squares).", "lab_check": "No energy or level of this defect in an amorphous film was compared with a measurement, so those and their trends with composition are unchecked. We found no sound measured energy of a peroxide of In, Ga or Zn. In crystals, the enthalpies of making Li₂O₂, SrO₂ and BaO₂ from their metals' oxides and O₂ were compared with measured ones, at 298 K and with r²SCAN's harmonic modes. HSE06's were too high by 0.29 eV for each added O (a root mean square; 49% of their size), which misses our bar of 0.2 eV, DD-PBE0's by 49%, HISS's by 41% and r²SCAN's by 27%. HSE06's changes between metals were off by 17% of the measured changes, within our bar of 50%. HSE06's gap of amorphous InGaZnO₄ is 21% under measured ones, and DD-PBE0's and HISS's are 8 to 9% over.", "cell": {"atoms": "In24 Ga36 Zn12 O102", "side_Å": 12.95, "film's_density_g/cm³": 5.81}, "site": "cell 5, site 73, an O that was chosen beside its cell's widest void", "cell's_gap_eV": {"r²SCAN": 1.56, "HSE06": 2.67, "DD-PBE0": 3.69, "HISS": 3.62, "HSE06, relaxed": 2.74}, "calculated_static_permittivity_in_the_correction": 12.9, "charges": [{"charge": "0", "starting_structures": "28, of which 2 shared their charge with a band, or had another spin on the molecule", "it_is": "a triplet O₂ molecule", "bonds": ["O–O at 1.209 Å"], "its_anions": [{"atom": "O", "its_metals_(and_how_many_O_each_has)": "none", "Bader_charge_e": -0.06, "spin": 0.92}, {"atom": "O", "its_metals_(and_how_many_O_each_has)": "none", "Bader_charge_e": -0.07, "spin": 0.88}], "from_the_chosen_site_Å": 2.35, "film's_change": {"furthest_move": "Zn by 0.35 Å", "bonds_broken": "1 Zn–O"}, "atoms_within_3.5_Å_xyz": "O -0.55 0.18 -0.18; O 0.55 -0.18 0.18; O -0.23 -1.77 -1.94; O 0.88 1.00 -2.38; O -0.26 2.28 1.49; O -0.78 -1.06 2.46; Ga -2.30 -0.88 1.41; Ga 1.56 1.91 1.68; Ga 2.37 1.43 -1.13; O 2.84 0.91 0.61; O -1.98 -2.33 0.24; O -2.85 0.87 0.83; O 1.52 -2.64 0.56; Ga -2.02 -1.83 -1.53; Ga 1.26 -0.86 -2.75; Ga 0.48 -2.39 2.09; O -1.42 2.57 -1.41; O 1.48 2.96 -0.28; Ga -0.38 3.36 -0.09; Ga 0.82 -3.15 -1.12", "its_own_atoms'_wavenumbers_cm⁻¹": [1541, 223, 221, 194, 162, 137], "formation_energy_eV": {"r²SCAN": 0.81, "HSE06": 1.3, "DD-PBE0": 1.29, "HISS": 1.3, "HSE06, relaxed": 1.29}, "to_add_for_a_free_energy_eV": {"against": "0.2 bar of O₂", "100 °C": 0.67, "250 °C": 0.91}}, {"charge": "−1", "starting_structures": "14", "it_is": "a superoxide ion", "bonds": ["O–O at 1.310 Å"], "its_anions": [{"atom": "O", "its_metals_(and_how_many_O_each_has)": "Ga at 2.26 Å (5 O)", "Bader_charge_e": -0.31, "spin": 0.53}, {"atom": "O", "its_metals_(and_how_many_O_each_has)": "Ga at 1.95 Å (4 O), Ga at 2.31 Å (5 O)", "Bader_charge_e": -0.47, "spin": 0.39}], "from_the_chosen_site_Å": 2.64, "film's_change": {"furthest_move": "O by 0.71 Å", "move_over_0.5_Å": "2 O", "bonds_broken": "1 In–O, 1 Ga–O and 1 Zn–O", "bonds_made": "1 In–O and 1 Ga–O"}, "its_own_atoms'_wavenumbers_cm⁻¹": [1224, 545, 318, 216, 176, 161], "highest_filled_Kohn–Sham_level,_where_it's_over_the_valence_edge_and_lies_at_the_defect,_from_the_conduction_edge_eV": {"r²SCAN": -1.12, "HSE06": -2.31, "DD-PBE0": -3.35, "HISS": -3.4, "HSE06, relaxed": -2.2}, "formation_energy_eV": {"r²SCAN": 0.47, "HSE06": 0.7, "DD-PBE0": 0.25, "HISS": 0.23, "HSE06, relaxed": 0.66}, "of_which_the_images'_correction_in_r²SCAN_eV": 0.07, "to_add_for_a_free_energy_eV": {"against": "0.2 bar of O₂", "100 °C": 0.72}}, {"charge": "−2", "starting_structures": "40", "it_is": "a peroxide ion", "bonds": ["O–O at 1.470 Å"], "its_anions": [{"atom": "O", "its_metals_(and_how_many_O_each_has)": "In at 2.09 Å (4 O), In at 2.44 Å (6 O), In at 2.47 Å (5 O)", "Bader_charge_e": -0.7}, {"atom": "O", "its_metals_(and_how_many_O_each_has)": "Ga at 1.87 Å (3 O), Ga at 2.15 Å (4 O)", "Bader_charge_e": -0.71}], "from_the_chosen_site_Å": 3.46, "film's_change": {"furthest_move": "O by 2.22 Å", "move_over_0.5_Å": "4 O and 1 Ga", "bonds_broken": "3 In–O, 1 Ga–O and 1 Zn–O", "bonds_made": "3 Ga–O and 1 Zn–O"}, "atoms_within_3.5_Å_xyz": "O -0.50 0.51 0.17; O 0.50 -0.51 -0.17; Ga 0.11 -1.80 1.13; In -1.26 1.28 -1.62; Ga 0.14 -1.93 -1.75; O -0.73 -0.52 -2.60; O 1.87 1.84 1.00; O -1.56 -1.64 1.79; In -0.14 2.34 1.73; In -2.39 0.28 1.74; O -0.51 0.64 2.93; O 0.68 2.36 -1.84; O 0.20 -3.08 -0.20; O -2.17 2.12 0.73; O 1.54 -1.66 2.26", "its_own_atoms'_wavenumbers_cm⁻¹": [883, 560, 520, 353, 286, 260], "highest_filled_Kohn–Sham_level,_where_it's_over_the_valence_edge_and_lies_at_the_defect,_from_the_conduction_edge_eV": {"r²SCAN": -1.08, "HSE06": -2.2, "DD-PBE0": -3.23, "HISS": -3.22, "HSE06, relaxed": -2.15}, "formation_energy_eV": {"r²SCAN": 0.02, "HSE06": 0.04, "DD-PBE0": -0.84, "HISS": -0.9, "HSE06, relaxed": -0.04}, "of_which_the_images'_correction_in_r²SCAN_eV": 0.39, "to_add_for_a_free_energy_eV": {"against": "0.2 bar of O₂", "100 °C": 0.79}}], "between_the_charges'_forms_in_r²SCAN_Å": {"0 and −1": 0.8, "0 and −2": 2.3, "−1 and −2": 3.0}, "levels_from_the_conduction_edge_eV": {"(0/−2)": {"r²SCAN": -0.4, "HSE06": -0.63, "DD-PBE0": -1.07, "HISS": -1.1, "HSE06, relaxed": -0.66}, "(0/−1)": {"r²SCAN": -0.35, "HSE06": -0.6, "DD-PBE0": -1.04, "HISS": -1.07, "HSE06, relaxed": -0.63}, "(−1/−2)": {"r²SCAN": -0.45, "HSE06": -0.66, "DD-PBE0": -1.09, "HISS": -1.13, "HSE06, relaxed": -0.7}}, "correlation_energy_U,_the_second_electron's_level_less_the_first's_eV": {"r²SCAN": -0.11, "HSE06": -0.05, "DD-PBE0": -0.05, "HISS": -0.07, "HSE06, relaxed": -0.07}, "stablest_of_these_charges_at_the_conduction_edge,_before_any_hop": {"r²SCAN": "−2", "HSE06": "−2", "DD-PBE0": "−2", "HISS": "−2", "HSE06, relaxed": "−2"}, "those_methods_agree_on_it": true, "note_on_the_runs": "A run of rough relaxations has up to four, with the time of all and the steps of the longest.", "run_times": ["rough r²SCAN relaxations of a search, in our DFT code, 7 runs (176 atoms): 720 to 1,220 s each on 8 vCPUs (AMD EPYC).", "rough r²SCAN relaxations of a search, in our DFT code, 29 runs (174 to 176 atoms): 76 to 1,956 s each on 4 vCPUs (AMD EPYC, Intel Xeon).", "relaxations with a learned potential, and not DFT, 2 runs (176 atoms): 7 s each on one shared H100.", "r²SCAN relaxation and single point, in our DFT code (176 atoms): 256 s on 16 vCPUs (AMD EPYC).", "single points in HSE06, DD-PBE0, HISS, with the search for lower states, in our DFT code, 3 runs (176 atoms): 41 to 233 s each on one H100.", "HSE06 relaxation and single point, in our DFT code, 3 runs (176 atoms): 31 to 78 s each on one H100.", "r²SCAN force constants by finite differences, in our DFT code, 4 runs (174 to 176 atoms): 261 to 1,681 s each on 8 vCPUs (AMD EPYC, Intel Xeon).", "r²SCAN relaxation and single point, in our DFT code, 3 runs (174 to 176 atoms): 398 to 615 s each on 8 vCPUs (Intel Xeon).", "the molecule O₂ in each method, in our DFT code (2 atoms): 42 s on one H200.", "single points in HSE06, DD-PBE0, HISS, with the search for lower states, in our DFT code (174 atoms): 2,368 s on 16 vCPUs (Intel Xeon).", "HSE06 relaxation and single point, in our DFT code (174 atoms): 868 s on 16 vCPUs (Intel Xeon).", "single points in r²SCAN, HSE06, DD-PBE0, HISS, with the search for lower states, in our DFT code (174 atoms): 2,927 s on 32 vCPUs (AMD EPYC).", "single points in HSE06, with the search for lower states, in our DFT code (174 atoms): 46 s on one H100."]}